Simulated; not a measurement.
{"formula": "CoMn2(PO4)3", "space_group": "P-1", "property": "orbital make-up of the electronic states", "method": {"name": "r²SCAN+U (U = 2.3 eV on Co and 1.7 eV on Mn), with Löwdin's projections of the states", "program": "our DFT code", "known_error": "In our tests on eleven compounds of Cr to Ni, VASP's U, which acts on other orbitals than our DFT code's, gave the d states 1 to 9 points more of the valence edge, in one made the lowest empty state another band's, and moved the d states' centre up by up to 0.4 eV and the anion's p down by up to 0.6 in the five where those were compared, while another choice of orbitals often changes a share by 10 to 60% of itself."}, "notes": ["Our DFT code projects the states on free atoms' orbitals, made orthogonal by Löwdin's method, and our own script averages over energy, so counts and shares are approximate.", "A shell's centre is the mean energy of the middle 80% of its filled states, over all its element's atoms, and its marks are the means around their 10% and 90% points. Its count includes its share of the bonds, so a formally empty shell has one too.", "What a shell has below the lowest energy that is counted, as in the 2s bands of N, O and F, is left out, so its count can be short.", "Energies are from the valence-band top, and states are counted down to −12 eV. A shell may have gaps between its marks, so its centre is a mean and needn't be a level. Weight in a distant band can pull a mark far out, and the centre too.", "The U lowers the filled states of the shell that it acts on and raises the empty ones, so these figures depend on its size.", "The shares of the highest filled and the lowest empty state are means over any states that are degenerate with them. Those within 0.3 eV can differ, since a flatter band nearby can outweigh that state.", "The rest of the states lies in shells that aren't named, such as most elements' outer s, or in no orbital, as between the atoms. Most metals' empty p shells aren't projected on, so their neighbours' counts and shares take in part of that weight.", "The remaining notes are on the crystal's structure and ground state.", "In our tests on oxides, the gap in r²SCAN with a U missed measured ones by 0.5 eV on average, and was about as often too wide as too narrow.", "r²SCAN+U can choose the wrong magnetic order, or give one to a crystal that really has none.", "With a U, an order of the d orbitals can distort a crystal far more than it really does."], "caution": "The crystal's structure or ground state is in some doubt; see the notes after the results.", "values": {"filled_shells": {"Co 3d": {"electrons_per_atom": 7.1, "centre_eV": -3.17, "lower_mark_eV": -5.9, "upper_mark_eV": -1.1}, "Mn 3d": {"electrons_per_atom": 4.8, "centre_eV": -4.47, "lower_mark_eV": -7.5, "upper_mark_eV": -1.4}, "P 3p": {"electrons_per_atom": 1.0, "centre_eV": -6.06, "lower_mark_eV": -7.7, "upper_mark_eV": -3.0}, "O 2p": {"electrons_per_atom": 5.1, "centre_eV": -3.9, "lower_mark_eV": -7.8, "upper_mark_eV": -1.3}}, "shares_within_0.3_eV_of_the_valence_band_top_percent": {"O 2p": 47, "Mn 3d": 42, "Co 3d": 3, "P 3p": 2, "the rest": 7}, "shares_within_0.3_eV_of_the_conduction_band_bottom_percent": {"Mn 3d": 57, "O 2p": 30, "P 3p": 2, "Co 3d": 1, "the rest": 11}, "shares_of_the_highest_filled_state_percent": {"O 2p": 53, "Mn 3d": 39, "Co 3d": 2, "P 3p": 1, "the rest": 5}, "shares_of_the_lowest_empty_state_percent": {"Mn 3d": 61, "O 2p": 22, "P 3p": 3, "Co 3d": 1, "the rest": 13}, "other_spins_edge_below_the_valence_band_top_eV": 0.03, "other_spins_edge_above_the_conduction_band_bottom_eV": 0.02, "top_and_bottom_have_opposite_spins": true}, "structure": {"cell": {"a": 8.214, "b": 8.401, "c": 8.422, "alpha": 118.94, "beta": 119.04, "gamma": 90.3}, "sites": [["Co", "1a", 0, 0, 0], ["Co", "1e", 0.5, 0.5, 0], ["Mn", "2i", 0.1381, 0.8545, 0.7119], ["Mn", "2i", 0.3584, 0.6424, 0.2843], ["P", "2i", 0.0474, 0.5451, 0.7972], ["P", "2i", 0.2498, 0.0378, 0.4963], ["P", "2i", 0.4601, 0.2552, 0.2192], ["O", "2i", 0.0263, 0.3929, 0.592], ["O", "2i", 0.0597, 0.7443, 0.8314], ["O", "2i", 0.0872, 0.0574, 0.3169], ["O", "2i", 0.1178, 0.4953, 0.1779], ["O", "2i", 0.1896, 0.0045, 0.6233], ["O", "2i", 0.2502, 0.5672, 0.9867], ["O", "2i", 0.2591, 0.1045, 0.0526], ["O", "2i", 0.3116, 0.8767, 0.3732], ["O", "2i", 0.3829, 0.8115, 0.8169], ["O", "2i", 0.4151, 0.2351, 0.6748], ["O", "2i", 0.4506, 0.4257, 0.1871], ["O", "2i", 0.4908, 0.6789, 0.5545]], "relaxed_in": "r²SCAN+U (U = 2.3 eV on Co and 1.7 eV on Mn)", "starting_structure": "a calculated one from the Materials Project"}, "ground_state": {"method": "r²SCAN+U", "program": "our DFT code", "energy_above_hull_meV_per_atom": 34, "magnetic_order": "ferrimagnetic", "kind_of_order_is_decided_in_this_method": false}, "notes_on_the_results": {"notes": ["The remaining notes are on the crystal's structure and ground state.", "The crystal's relaxation began in space group R-3c with 36 atoms in the primitive cell, and didn't keep that symmetry.", "The magnetic order is undecided, since the lowest states are too close to rank with confidence.", "The electrons with a U may settle in several states, and this is the lowest that a search found in this cell."]}, "run_times": {"this_property": ["Our DFT code, r²SCAN+U single point with density of states (72 atoms, 48 k-points, 245-point k-mesh for the density of states, spin-polarised): 43 min on 16 vCPUs (AMD EPYC)."]}}